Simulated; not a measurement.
{"formula": "La3BiPO", "space_group": "P2_1/m", "property": "orbital make-up of the electronic states", "method": {"name": "r²SCAN+rVV10, with Löwdin's projections of the states", "program": "our DFT code", "known_error": "In our tests on 61 crystals, our DFT code and VASP agreed within 0.05 eV on a centre and 1 point on a share nine times in ten, but another choice of orbitals often changes a share by 10 to 60% of itself, and typically moves a centre by 0.1 eV, or by 0.3 for an early metal's d and 0.7 for a metal's p."}, "notes": ["Our DFT code projects the states on free atoms' orbitals, made orthogonal by Löwdin's method, and our own script averages over energy, so counts and shares are approximate.", "A shell's centre is the mean energy of the middle 80% of its filled states, over all its element's atoms, and its marks are the means around their 10% and 90% points. Its count includes its share of the bonds, so a formally empty shell has one too.", "What a shell has below the lowest energy that is counted, as in the 2s bands of N, O and F, is left out, so its count can be short.", "Energies are from the Fermi level, and states are counted down to −12 eV, or −17 for Bi 6s. A shell may have gaps between its marks, so its centre is a mean and needn't be a level. Weight in a distant band can pull a mark far out, and the centre too.", "Densities of states are of both spins, and are converged to about 5%, except beside narrow peaks and in dips. Those at the Fermi level are averaged over about 0.1 eV, so beside a steep edge they take in its tail.", "The rest of the states lies in shells that aren't named, such as most elements' outer s, or in no orbital, as between the atoms. Most metals' empty p shells aren't projected on, so their neighbours' counts and shares take in part of that weight.", "The d shell of La is wide enough to take in part of the neighbours' states, so its weight in the filled states and at the Fermi level can be too high.", "The f shell of La is empty in the free atom, so its count is mixed in from other states, and its weight in the filled states and at the Fermi level depends much on the projection.", "These states are calculated without spin–orbit coupling, which would split Bi 6p."], "values": {"filled_shells": {"La 5d": {"electrons_per_atom": 1.8, "centre_eV": -2.92, "lower_mark_eV": -7.6, "upper_mark_eV": -0.4}, "La 4f": {"electrons_per_atom": 0.2, "centre_eV": -2.8, "lower_mark_eV": -5.7, "upper_mark_eV": -0.7}, "Bi 6s": {"electrons_per_atom": 1.6, "centre_eV": -10.65, "lower_mark_eV": -10.8, "upper_mark_eV": -10.3}, "Bi 6p": {"electrons_per_atom": 3.8, "centre_eV": -2.04, "lower_mark_eV": -3.1, "upper_mark_eV": -1.4}, "P 3p": {"electrons_per_atom": 3.8, "centre_eV": -2.69, "lower_mark_eV": -3.4, "upper_mark_eV": -1.9}, "O 2p": {"electrons_per_atom": 4.7, "centre_eV": -5.07, "lower_mark_eV": -5.5, "upper_mark_eV": -4.3}}, "states_at_the_fermi_level_per_eV_per_atom": 0.43, "mean_states_per_eV_per_atom_in_ranges_from_the_fermi_level": {"−1.5 to 0 eV": 0.2, "−0.3 to 0 eV": 0.46, "0 to 0.3 eV": 0.43, "0 to 1.5 eV": 0.68}, "shares_at_the_fermi_level_percent": {"La 5d": 74, "La 4f": 7, "Bi 6p": 4, "P 3p": 2, "O 2p": 2, "the rest": 11}, "states_at_the_fermi_level_per_eV_per_atom_of_its_element": {"La 5d": 0.65, "La 4f": 0.06, "Bi 6s": 0.003, "Bi 6p": 0.099, "P 3p": 0.046, "O 2p": 0.043}}, "structure": {"cell": {"a": 9.048, "b": 4.308, "c": 9.363, "beta": 102.77}, "sites": [["La", "2e", 0.0685, 0.25, 0.337], ["La", "2e", 0.3293, 0.25, 0.9767], ["La", "2e", 0.6151, 0.25, 0.3516], ["Bi", "2e", 0.6778, 0.25, 0.7291], ["P", "2e", 0.1578, 0.25, 0.6568], ["O", "2e", 0.5863, 0.25, 0.0921]], "relaxed_in": "r²SCAN+rVV10", "starting_structure": "a calculated one from the Alexandria database"}, "ground_state": {"method": "r²SCAN+rVV10", "program": "our DFT code", "energy_above_hull_meV_per_atom": 47, "magnetic_order": "none"}, "notes_on_the_results": {"notes": ["Within 1.5 eV of the Fermi level the density of states, per eV and atom and averaged over about 0.1 eV, is highest (1.46) at the upper end of that range. Within 1.5 eV of the Fermi level it is lowest (0.026) at −0.60 eV."]}, "run_times": {"this_property": ["Our DFT code, r²SCAN+rVV10 single point with density of states (12 atoms, 128 k-points, 960-point k-mesh for the density of states): 91 s on 16 vCPUs (AMD EPYC)."]}}